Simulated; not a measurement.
{"formula": "Ni4Zn3Ga2", "space_group": "C2/m", "property": "plasma frequency and Fermi velocity", "method": {"name": "r²SCAN", "program": "The DFT code and BoltzTraP2 26.3.1", "known_error": "In our tests on 28 metals, its plasma frequencies missed the measured ones by 13% in the median and were mostly too high, most of all in the magnets Fe and FeSn, at 1.7 and 2.6 times the measured."}, "notes": ["BoltzTraP2 interpolated the bands from 3924 irreducible k-points. The sums over the Fermi surface are at 300 K, without spin–orbit coupling. The plasma frequency is Drude's, unscreened. All electrons are taken to have one mean free path λ, which isn't calculated. Correlations that make electrons heavier are left out."], "structure": {"cell": {"a": 7.517, "b": 3.786, "c": 7.696, "beta": 99.65}, "sites": [["Ni", "4i", 0.006, 0, 0.3248], ["Ni", "4i", 0.3303, 0, 0.1124], ["Zn", "2a", 0, 0, 0], ["Zn", "4i", 0.3394, 0, 0.4409], ["Ga", "4i", 0.331, 0, 0.7876]], "relaxed_in": "r²SCAN", "starting_structure": "a calculated one from the Alexandria database"}, "values": {"plasma_frequency_eV": 5.99, "rms_fermi_velocity_1e5_m_per_s": 6.91, "resistivity_times_mean_free_path_1e-16_ohm_m2": 10.5, "lowest_plasma_frequency_eV": 4.73, "highest_plasma_frequency_eV": 7.29, "resistivity_times_mean_free_path_along_best_axis_1e-16_ohm_m2": 7.29, "resistivity_times_mean_free_path_along_worst_axis_1e-16_ohm_m2": 14.6}, "ground_state": {"method": "r²SCAN", "program": "dft", "energy_above_hull_meV_per_atom": 44, "magnetic_order": "none"}, "notes_on_the_results": {"notes": ["The plasma frequency is 7.29 eV at 12° from a, 5.67 along b and 4.73 at 12° from the normal to the ab plane, with a root mean square of 5.99. On their own k-mesh, these sums have 0.35 states per eV and atom at the Fermi level.", "The resistivity times λ is 7.29 × 10⁻¹⁶ Ω m² at 15° from a, 12.5 along b and 14.6 at 15° from the normal to the ab plane, with a harmonic mean of 10.5."]}, "run_times": {"this_property": ["r²SCAN single point with band energies, 9 runs (9 atoms, 484 k-points): from 11 s (bands at 181 k-points) to 24 s (bands at 1,352 k-points) on 16 vCPUs (AMD EPYC), summing to 2.8 min.", "BoltzTraP2, band interpolation and Boltzmann transport, 3 runs (9 atoms, 6 bands): from 10 s (181 irreducible k-points) to 22 s (1,352 irreducible k-points) on 4 vCPUs (AMD EPYC), summing to 42 s.", "BoltzTraP2, band interpolation and Boltzmann transport (9 atoms, 6 bands, 3,924 irreducible k-points): 79 s on 32 vCPUs (AMD EPYC).", "Together these used 90 vCPU-minutes."]}}